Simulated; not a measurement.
{"formula": "Ba6Sc2W3O18", "space_group": "R-3m", "property": "Seebeck coefficient against doping and temperature", "of": {"carriers": "electrons"}, "method": {"name": "Boltzmann equation at a constant relaxation time, on HSE06's bands with spin–orbit coupling, as our own script fitted them to its levels and r²SCAN's", "program": "The DFT code and BoltzTraP2 26.3.1", "known_error": "In our only tests with gaps over 1 eV in r²SCAN, on three oxides and TiCoSb, whose gaps reach 2.2 eV, it fell short of all 14 measured coefficients, typically by a third. Our checks add no k-points between the lines that a note describes, so a value can occasionally be off by several times what they show, above all where many bands cross near an edge, as in a supercell."}, "notes": ["Each mass is that of one parabolic band with as many electrons and the same conductivity or Seebeck coefficient.", "While one sign of carrier conducts, the coefficient depends on how the relaxation time changes with energy, and not on its length. The second set of values has scattering in proportion to the density of states, which in doped crystals missed measurements by more, nearly always falling short, and sometimes had the wrong sign.", "The highest power factor is sought among the dopings of 10¹⁷ to 10²¹ per cm³ that give the coefficient the carriers' own sign, and leave the Fermi level within 0.5 eV of the gap.", "Doping only moves the Fermi level in the static crystal's bands, which is crude at 10²¹ per cm³. Phonon drag and polarons are left out, and whether the crystal can be so doped or so heated isn't calculated.", "The remaining notes are on the crystal's structure and ground state.", "In a wide-gap oxide of Ti, V, Nb, Ta, Mo or W, the gap in r²SCAN is typically 0 to 15% below the measured edge of absorption, by our tests."], "caution": "Some of these results are doubtful; see the notes after them.", "structure": {"cell": {"a": 5.783, "c": 42.247}, "sites": [["Ba", "6c", 0, 0, 0.0858], ["Ba", "6c", 0, 0, 0.1883], ["Ba", "6c", 0, 0, 0.3627], ["Sc", "6c", 0, 0, 0.2752], ["W", "3a", 0, 0, 0], ["W", "6c", 0, 0, 0.4477], ["O", "18h", 0.1581, 0.8419, 0.9738], ["O", "18h", 0.1593, 0.8407, 0.4169], ["O", "18h", 0.1588, 0.8412, 0.5309]], "relaxed_in": "r²SCAN", "starting_structure": "a guess, made by putting other elements into another crystal's structure, and relaxing or resizing it with learned potentials"}, "values": {"net_doping_per_cm3": [1e+18, 1e+19, 1e+20, 1e+21], "seebeck_coefficient_microvolt_per_K": {"300 K": [-712, -514, -321, -134], "600 K": [-763, -565, -366, -162], "900 K": [-779, -581, -382, -177]}, "seebeck_coefficient_with_scattering_by_density_of_states_microvolt_per_K": {"300 K": [-622, -425, -240, -134], "600 K": [-756, -558, -362, -182], "900 K": [-792, -594, -396, -198]}, "seebeck_coefficient_by_axis_microvolt_per_K": {"a": {"300 K": [-712, -514, -321, -134], "600 K": [-763, -565, -366, -162], "900 K": [-779, -581, -382, -177]}, "c": {"300 K": [null, null, null, null], "600 K": [null, null, null, null], "900 K": [null, null, null, null]}}, "conductivity_over_relaxation_time_1e18_per_ohm_m_s": {"300 K": [0.011, 0.11, 1.1, 10], "600 K": [0.0098, 0.098, 0.97, 9.3], "900 K": [0.0089, 0.089, 0.88, 8.4]}, "conductivity_over_relaxation_time_by_axis_1e18_per_ohm_m_s": {"a": {"300 K": [0.017, 0.17, 1.6, 15], "600 K": [0.015, 0.15, 1.5, 14], "900 K": [0.013, 0.13, 1.3, 13]}, "c": {"300 K": [null, null, null, null], "600 K": [null, null, null, null], "900 K": [null, null, null, null]}}, "fermi_level_above_the_conduction_band_bottom_eV": {"300 K": [-0.14, -0.08, -0.02, 0.06], "600 K": [-0.34, -0.22, -0.1, 0.04], "900 K": [-0.56, -0.38, -0.2, 0.0]}, "conductivity_mass_in_electron_masses": {"300 K": [2.5, 2.5, 2.6, 2.7], "600 K": [2.9, 2.9, 2.9, 3.0], "900 K": [3.2, 3.2, 3.2, 3.4]}, "seebeck_mass_in_electron_masses": {"300 K": [5.4, 5.5, 5.6, 5.2], "600 K": [4.0, 4.0, 4.0, 3.4], "900 K": [3.0, 3.0, 3.0, 2.6]}, "highest_power_factor_over_relaxation_time_1e10_W_per_m_K2_s": {"300 K": 20, "600 K": 25, "900 K": 27}, "doping_at_that_power_factor_per_cm3": {"300 K": 6e+20, "600 K": 7e+20, "900 K": 8e+20}, "seebeck_coefficient_at_that_power_factor_microvolt_per_K": {"300 K": -173, "600 K": -191, "900 K": -195}, "gap_of_these_bands_eV": 4.04}, "ground_state": {"method": "r²SCAN", "program": "dft", "energy_above_hull_meV_per_atom": 0, "magnetic_order": "none"}, "notes_on_the_results": {"notes": ["The bands are r²SCAN's, corrected by a fit to HSE06's own levels at 34 k-points. Near the edges the fit misses a point that is left out of it by about 2 meV, on average.", "The bands have a gap of 4.04 eV, against a gap of 3.06 eV in r²SCAN with spin–orbit coupling.", "The sums count the calculated bands' states within 1.2 eV of the band edges, with BoltzTraP2's limit on the Fermi function's argument (fd._FD_XMAX) set to 60. For the second set, our script finds the mean squared velocity at each energy in bins of 0.005 meV, on up to eight randomly shifted k-meshes.", "BoltzTraP2 interpolated the bands from 586 k-points that symmetry leaves distinct, and misses further points near the edges by about 1 meV. The crystal's lattice planes lie up to 14.1 Å apart, so each k-point near a band edge was put on a line of 16 across the zone, at right angles to those planes. As a check, the sums were repeated with lines of half as many, and with a Fourier series that is smoother from one line to the next, each time with other random shifts. That changes the given tables of Seebeck coefficients and conductivities by 1% or less, with a coefficient's size taken as at least 86 μV/K and at most 500. The values along an axis are null wherever it conducts under 2% as well as the best, since the fit's errors of a few meV can exceed the bands' own dispersion along it.", "The values without an axis are for grains of all orientations side by side. It can conduct under 5% as well along c as it does at best, so the coefficient there is of little use."]}, "run_times": {"this_property": ["r²SCAN+SOC single point with band energies, 5 runs (29 atoms, 32 k-points): from 19 s (bands at 4 k-points) to 77 s (bands at 38 k-points) on 16 vCPUs (Intel Xeon), summing to 3.4 min.", "Gaussian-process model of a hybrid's correction to the bands, 3 runs: 2 to 3 s each on 4 vCPUs (Intel Xeon), summing to 7 s.", "HSE06+SOC single point with band energies, 5 runs (29 atoms, 16 k-points, bands at 6 k-points, light settings): 2.1 to 3.7 min each on 32 vCPUs (Intel Xeon), summing to 13 min.", "r²SCAN+SOC single point with band energies, 8 runs (29 atoms, 32 k-points): from 2.6 min (bands at 66 k-points) to 6.6 min (bands at 65 k-points) on 16 vCPUs (Intel Xeon), summing to 32 min.", "BoltzTraP2, band interpolation and Boltzmann transport, 3 runs (29 atoms, 29 bands): from 22 s (298 irreducible k-points) to 30 s (586 irreducible k-points) on 4 vCPUs (AMD EPYC), summing to 81 s.", "Together these used 16 vCPU-hours."]}}